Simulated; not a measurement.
{"formula": "W7Mn", "space_group": "R-3m", "property": "relaxed structure and formation energy", "method": {"name": "r²SCAN", "program": "dft", "known_error": "On magnetic metals in our tests, it missed measured formation enthalpies by 0.08 eV per atom and volumes by 2% on average. Its competing phases and elements may have used any of our builds. Put on one zero, their energies agreed within 0.13 meV per atom in nine of ten, but about one magnetic run in fifty ended in another state."}, "notes": ["A learned potential took the relaxation's first steps, and DFT finished it. No distortion of lower symmetry was looked for, except any that an order of spins or orbitals brings, so the crystal may be unstable against one.", "The values with spin–orbit coupling rest on a further run, with no atom moved and the spins started along c. All the others leave it out.", "The hull is built from a list of measured and predicted phases of these elements, in the same method. Most of those were relaxed by a learned potential and then loosely by DFT, which in a few left the potential's cell as it was.", "In our tests the cohesive energies of 22 transition metals missed by 0.4 eV per atom on average, and a compound carries its elements' errors in proportion.", "The states at the Fermi level are averaged over about 0.1 eV.", "A label such as W1 counts that element's sites, in the structure's order.", "The formation energy is relative to bcc W and antiferromagnetic δ-Mn (lower in r²SCAN than its usual form).", "Our list of phases has no other structure of this formula, so none was compared.", "r²SCAN can give a metal moments that are too large, or that the real one lacks, and can choose the wrong order."], "values": {"formation_energy_eV_per_atom": 0.082, "energy_above_hull_meV_per_atom": 82, "cohesive_energy_eV_per_atom": 7.29, "band_gap_eV": 0.0, "states_at_fermi_level_per_eV_per_atom": 0.48, "unenhanced_sommerfeld_coefficient_mJ_per_K2_per_mol_of_atoms": 1.14, "density_g_per_cm3": 17.88, "volume_Å3_per_atom": 15.57, "magnetic_order": "antiferromagnetic", "kind_of_order_is_decided_in_this_method": true, "net_moment_μB_per_formula_unit": 0.0, "formation_energy_with_spin_orbit_eV_per_atom": 0.086, "band_gap_with_spin_orbit_eV": 0.0, "states_at_fermi_level_with_spin_orbit_per_eV_per_atom": 0.48, "dimensions_of_bonding": 3, "is_polar": false, "nearest_neighbours_Å": {"W–Mn": 2.7, "W–W": 2.72}, "neighbours": {"W1": "1 Mn at 2.70 Å and 13 W (7 at 2.73 to 2.74 and 6 at 3.14 to 3.15 Å)", "W2": "1 Mn at 2.72 Å and 13 W (7 at 2.72 to 2.73 and 6 at 3.14 to 3.15 Å)", "W3": "11 W (7 at 2.72 to 2.73 and 4 at 3.14 to 3.15 Å) and 3 Mn (1 at 2.73, 1 at 3.14 and 1 at 3.15 Å)", "Mn": "13 W (7 at 2.70 to 2.73 and 6 at 3.14 to 3.15 Å) and 1 Mn at 2.77 Å"}, "lowest_mixture_of_other_formulas": [{"formula": "W", "share_of_atoms": 0.875}, {"formula": "Mn", "share_of_atoms": 0.125}], "energy_above_that_mixture_meV_per_atom": 82}, "structure": {"cell": {"a": 8.899, "c": 10.901}, "sites": [["W", "6c", 0, 0, 0.1257], ["W", "18h", 0.1666, 0.8334, 0.9585], ["W", "18h", 0.1671, 0.8329, 0.2082], ["Mn", "6c", 0, 0, 0.3731]], "relaxed_in": "r²SCAN", "before_relaxation": {"source": "a guess, made by putting other elements into a known structure and scaling its cell", "space_group": "R-3m", "cell": {"a": 8.867, "c": 10.912}, "sites": [["W", "6c", 0, 0, 0.1214], ["W", "18h", 0.1644, 0.8356, 0.9574], ["W", "18h", 0.1649, 0.8351, 0.2067], ["Mn", "6c", 0, 0, 0.371]]}}, "run_times": {"relaxation_and_ground_state": ["The learned potential PET-OMat, first guess at the structure, which DFT may not use (16 atoms): 11 s on 4 vCPUs (AMD EPYC).", "r²SCAN single point, 4 runs (16 atoms): from 20 s to 37 s (both of those: 128 k-points, spin-polarised, light settings) on 4 vCPUs (Intel Xeon), summing to 1.9 min.", "r²SCAN single point, 8 runs (spin-polarised): from 13 s (32 atoms, 4×4×4 k-mesh, light settings) to 69 s (32 atoms, 64 k-points, light settings) on 16 vCPUs, summing to 4.5 min.", "r²SCAN relaxation, 2 runs (spin-polarised, 5 steps): 19 s (16 atoms, 175 k-points) and 22 s (32 atoms, 108 k-points) on 16 vCPUs.", "r²SCAN single point with band energies (32 atoms, 6×6×6 k-mesh, bands at 60 k-points, spin-polarised): 4.6 min on 16 vCPUs (Intel Xeon).", "r²SCAN single point with density of states (32 atoms, 50 k-points, 400-point k-mesh for the density of states, spin-polarised): 39 s on 16 vCPUs (Intel Xeon).", "r²SCAN+SOC single point with density of states (32 atoms, 50 k-points, 400-point k-mesh for the density of states): 2.0 min on 16 vCPUs (AMD EPYC).", "Together these used 3.5 vCPU-hours."]}}